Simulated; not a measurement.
{"formula": "AgGeSiP3", "space_group": "Cm", "property": "point defect", "of": {"defect": "O on P's site", "site": ["P", "2a", 0.5033, 0, 0.2928]}, "method": {"name": "HSE06 supercell at one k-point, with the atoms held where r²SCAN left them after a search in PBEsol, and corrected for its size", "program": "VASP 6.6.1, with our DFT code for the band gap and the permittivities, and pydefect 0.10.1 for the correction", "known_error": "Twenty donors' levels were 0.13 eV from measured ones on average, but the eight deeper than 0.1 eV were 0.3 off and the worst 1.2; those tests had no host whose gap r²SCAN closes."}, "caution": "Some of these results are doubtful; see the notes after them.", "values": {"host_band_gap_eV": 0.31, "stable_charges": null, "transition_levels": [{"charges": "0/-1", "above_valence_band_eV": null, "below_conduction_band_eV": null}]}, "structure": {"cell": {"a": 12.743, "b": 3.753, "c": 5.608, "beta": 115.89}, "sites": [["Ag", "2a", 0, 0, 0], ["Ge", "2a", 0.3336, 0, 0.3368], ["Si", "2a", 0.6635, 0, 0.665], ["P", "2a", 0.1735, 0, 0.9139], ["P", "2a", 0.5033, 0, 0.2928], ["P", "2a", 0.8218, 0, 0.5803]], "relaxed_in": "r²SCAN", "starting_structure": "a calculated one from the Open Quantum Materials Database"}, "ground_state": {"method": "r²SCAN", "program": "our DFT code", "energy_above_hull_meV_per_atom": 22, "magnetic_order": "none"}, "notes_on_the_results": {"notes": ["Charges from +1 to −1 were calculated, in a supercell of 54 atoms whose images lie 11.3 Å apart. There, at one mean-value k-point, away from Γ, VASP relaxed twelve defect structures with PBEsol, and then, with r²SCAN, the best at each charge that the defect held. A relaxation stops, often at its first step in the second functional, once it is predicted to gain under 4 meV more in the first or 8 meV in the second, and that gain is counted. One that runs out of steps may have up to 50 meV left. The size correction (after Kumagai and Oba) uses a static permittivity of 12.0 to 12.7 by axis, from our DFT code's perturbation theory with r²SCAN. That functional gives this crystal next to no gap, so the permittivity is a rough one, from a coarse k-mesh that avoids the points of high symmetry, and with the response to a field in HSE06. Of three sites it is on the one that is lowest at a charge of +1, by 0.57 and 0.62 eV in PBEsol. Its other charges were started only there, and on another site its levels may differ.", "VASP then ran HSE06 on two of the defect's structures and on the perfect cell, with the atoms held. Those are the states that were stable in r²SCAN or might become so, and the hybrid hasn't tested any other charge. The valence-band top is the perfect cell's highest level, moved by r²SCAN's step from its k-point to the true top, and the gap of 0.3 eV is HSE06's by our DFT code.", "As the Fermi level rises through the gap, the defect's charge seems to go from 0 to −1. (0/−1) isn't settled, and came out shallow: no deeper state of its hole was found, and a hydrogen-like model with a calculated band mass of 0.51 free-electron masses binds it by roughly 0.045 eV. No positive state was found to be stable in the gap.", "Counting from the valence-band top, the study from r²SCAN's energies, in the same gap, has (0/−1) shallow, about 0.045 eV from the valence-band top by a hydrogen-like model. Not all of that study's levels are settled.", "At a charge of −1, it has 1 Si at 1.59 Å and 2 Ag at 2.46 to 2.60 Å, where P had 1 Si at 2.19 Å, 1 Ge at 2.28 Å and 2 Ag at 2.48 Å (of which 1 Ge is now 2.53 Å away), and lies 0.7 Å off the site.", "In HSE06 some of the charge is in a band at a charge of 0, so that state is left out.", "These further numbers aren't settled. A state at a charge of 0 isn't counted, since some of the charge is in a band. If it is counted, then by HSE06's own states, at 0 and −1, (0/−1) lies 0.23 eV inside the valence band. The energy of so spread a hole depends on the cell. At its one k-point, the perfect crystal's highest filled level lies 0.47 eV below the valence-band top, and the hole gains up to 0.12 eV by exchange with itself.", "With so narrow a gap in r²SCAN the bands are far from parabolic, so the band mass is rough, and so is a shallow level's depth. Only the nearest neighbours are listed, so longer bonds may be left out.", "The study in r²SCAN has this doubt. By a count of its electrons it could be a donor, but no run at a positive charge gave a state that is counted. r²SCAN's valence band lies above HSE06's, and may cover a donor level. So any level near that band may be wrong, and a positive charge may be stable.", "In r²SCAN the crystal's bands meet or nearly do, so its step to the valence-band top is rough.", "The remaining notes are on the crystal's structure and ground state.", "The ground state's bands, in r²SCAN, touch or overlap only slightly, and that functional can close a real gap."]}, "run_times": {"this_property": ["Our DFT code, r²SCAN single point (6 atoms, 72 k-points): 7 s on 4 vCPUs (Intel Xeon Platinum 8375C).", "Our DFT code, HSE06 single point with band energies, 2 runs (6 atoms, 135 k-points): 49 s (bands at 5 k-points) and 71 s (bands at 4 k-points) on 16 vCPUs (AMD EPYC).", "Our DFT code, r²SCAN single point with band energies (6 atoms, 144 k-points, bands at 4 k-points): 8 s on 4 vCPUs (Intel Xeon 6975P-C).", "Our DFT code, r²SCAN DFPT permittivity and Born charges with their ground state (6 atoms, 72 k-points): 14 s on one H100 GPU.", "Our DFT code, HSE06 DFPT permittivity and Born charges with their ground state (6 atoms, 72 k-points): 8.4 min on 16 vCPUs (Intel Xeon 6975P-C).", "Our DFT code, r²SCAN DFPT Γ-point phonons with their ground state (6 atoms, 72 k-points): 19 min on 4 vCPUs (Intel Xeon Platinum 8259CL).", "pydefect, finite-size charge corrections, 12 runs: 2 to 3 s each on 4 vCPUs (AMD EPYC), summing to 31 s.", "Its runs, timed or not, include those on the perfect crystal, and the semilocal search for the defect's structures."]}}